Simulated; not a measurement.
{"formula": "Zr2Cr3Mn", "space_group": "C2/m", "property": "Bader charges", "method": {"name": "r²SCAN, with Bader's analysis of the density", "program": "our DFT code", "known_error": "In our tests on over 100 crystals, our DFT code's and VASP's mean charges of an element differed by 0.01 e in the median, and by about 0.3 e at most, in perchlorates, where our DFT code's match a calculation with all the electrons."}, "notes": ["A Bader charge is not an oxidation state: in a salt it's usually smaller, and in an alloy it also counts how the atoms share the space.", "Our own script averages the atoms' charges, and gives any maximum of the density on a bond between two like atoms of a non-metal or metalloid to those atoms.", "Electrons between the atoms, as in an electride, count as an atom's unless the density has a maximum there.", "The remaining notes are on the crystal's structure and ground state.", "r²SCAN puts the magnetic metals Cr, Fe and Co too low in energy beside many of their compounds, so one that has been made can seem unstable, most of all where that element is among its competing phases.", "r²SCAN can give a metal moments that are too large, or that the real one lacks, and can choose the wrong order.", "r²SCAN's large moments on Cr made several metals' volumes over 5% too large in our tests."], "structure": {"cell": {"a": 8.769, "b": 5.373, "c": 5.32, "beta": 127.34}, "sites": [["Zr", "4i", 0.3749, 0, 0.6242], ["Cr", "2a", 0, 0, 0], ["Cr", "4e", 0.25, 0.25, 0], ["Mn", "2c", 0, 0, 0.5]], "relaxed_in": "r²SCAN", "starting_structure": "a calculated one from the Alexandria database"}, "values": {"mean_charges_e": {"Zr": 1.14, "Cr": -0.5, "Mn": -0.8}, "mean_basin_volumes_Å3": {"Zr": 16.1, "Cr": 16.6, "Mn": 17.5}}, "ground_state": {"method": "r²SCAN", "program": "our DFT code", "energy_above_hull_meV_per_atom": 76, "magnetic_order": "ferrimagnetic"}, "notes_on_the_results": {"notes": ["The remaining notes are on the crystal's structure and ground state.", "The crystal's relaxation began in space group R-3m with 6 atoms in the primitive cell, and didn't keep that symmetry."]}, "run_times": {"this_property": ["Our DFT code, r²SCAN single point with Bader charges (6 atoms, 1,024 k-points, spin-polarised): 44 s on 16 vCPUs (AMD EPYC)."]}}